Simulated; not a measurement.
{"material": "amorphous La₀.₅Si₀.₅O₁.₅N₀.₁₇ on monolayer MoTe₂", "family": "amorphous insulators on monolayer channels", "design": {"channel": "MoTe2", "host": "Si", "guest": "La", "share": 0.5, "nitrogen": 0.1}, "what": "one periodic stack of amorphous La₀.₅Si₀.₅O₁.₅N₀.₁₇ and monolayer MoTe₂, with two interfaces", "formula": "La27Mo12H8N9O85Si27Te24", "method": "A stack is periodic, with one perfect trigonal prismatic sheet of 12 formula units between the two faces of a film of the insulator. The film was melted and quenched alone by the learned potential PET-MAD, with every mass set to 25 u, and four hydrogens on each face, which extra anions balance (two H₂O in an oxide). Restraints kept it within 21 Å, the anions apart, and each hydrogen on an anion near its face. That potential, with D3's dispersion, laid the sheet on the film and set the stack's height. Then r²SCAN+rVV10 relaxed its atoms for up to about eight steps at Γ, and r²SCAN at one other k-point lined up the sheet and the film's middle by the potentials at their atoms. The insulator's edges are medians over 6 cells of the glass alone, which PET-MAD quenched and r²SCAN relaxed. They are from PBE0 with 1/ε∞ of exact exchange, in one snapshot of PET-MAD's zero-point and 300 K vibrations. The sheet is cut from the 2H crystal, as r²SCAN+rVV10 relaxes that. Its edges are the free sheet's in HSE06, each moved as spin–orbit coupling moves r²SCAN's. The code is our DFT code, but for the crystal, the spin–orbit shifts and the glass's ε∞, which are VASP's.", "check_against_measurements": {"summary": "This method failed its check, against 20 barriers for holes by photoemission on MoS₂ and WS₂ of one or more layers. A change of insulator was 1.31 eV off (root mean square), where 0.5 was allowed and predicting no change gives 1.28. The values were 1.0 eV off, and the worst, one each of TiO₂ and ZnO, 2.5 eV. Three changes of channel on silica were 0.95 eV off, against 0.57. Six conduction edges by internal photoemission were from 0.4 eV too low to 1.4 eV too high. These figures are from before hydrogen was tethered to the anions in the melt. The channel's gap, which the barrier for electrons subtracts, is unchecked, as are the density, the permittivity and the bonds.", "properties": {}}, "caveats": ["The barriers rest on the dipoles of the film's faces, which the potential and the assumed amount of hydrogen set, and the standard errors leave that out. The potential feels no long-range field, and nothing keeps a film unpolarised. So a stack's barriers are for the film's middle, between faces whose own can differ by 2 eV. An insulator that is grown on a sheet may meet it quite differently, and its screening of the sheet's gap isn't included.", "A stack has a gap if r²SCAN gives it over 0.3 eV at its one k-point. The others are averaged in, and the mean is unsound if they are the majority.", "By our own rule, a cell is partly crystallised if its cations' strongest Bragg peak is over half a perfect crystal's. Glassy ones have 0.15 to 0.4 of it, and some lie between.", "The hybrid's gaps of these glasses can miss those of real films by about 2 eV either way. Silica's is 9.9 eV against a measured 8.9 (Afanas'ev and Stesmans, 2000).", "The quick quench leaves defects in some films, such as molecules of water, or silicon with under four anions."], "against_photoemission": "This very pair wasn't compared. In the check's SiO₂ on multilayer MoTe₂, the insulator's conduction edge over the channel's valence edge is 0.28 eV below one group's measured value. Nitrogen moves the valence edge, and this design may miss by another amount.", "this_stack": {"electron_barrier_ev": 2.832, "hole_barrier_ev": 1.509, "r2scan_gap_at_one_k_point_ev": 1.459}, "mean_of_all_stacks": {"electron_barrier_ev": 2.622, "hole_barrier_ev": 1.726, "percent_with_a_gap": 100.0}, "partly_crystallised": false, "strongest_bragg_peak_of_the_cations": 0.135, "closest_pair_across_without_hydrogen": {"atoms": "Te–O", "angstrom": 3.18}, "hydrogens_on_no_anion": 0, "oxygens_with_two_or_more_hydrogens": 0, "silicons_with_under_four_anions": 0, "quench_ps": 14.7, "structure_from_learned_potential": {"lattice_angstrom": [[12.271, 0.0, 0.0], [-6.135, 10.627, 0.0], [0.0, 0.0, 28.165]], "sites_fractional": [["Mo", 0.163, 0.6645, 0.0622], ["Te", 0.8308, 0.3315, 0.998], ["Te", 0.8286, 0.33, 0.1256], ["Mo", 0.3295, 0.9969, 0.0613], ["Te", 0.9965, 0.6642, 0.9983], ["Te", 0.9966, 0.6649, 0.1257], ["Mo", 0.1611, 0.1631, 0.0618], ["Te", 0.8293, 0.8301, 0.9978], ["Te", 0.8294, 0.8314, 0.1252], ["Mo", 0.3292, 0.4996, 0.062], ["Te", 0.9962, 0.1649, 0.9973], ["Te", 0.9955, 0.1632, 0.126], ["Mo", 0.496, 0.831, 0.0615], ["Te", 0.1601, 0.4958, 0.9992], ["Te", 0.1625, 0.4977, 0.126], ["Mo", 0.4979, 0.3307, 0.0619], ["Te", 0.1624, 0.997, 0.9979], ["Te", 0.1636, 0.9978, 0.1253], ["Mo", 0.6626, 0.6649, 0.0617], ["Te", 0.3305, 0.3311, 0.0], ["Te", 0.329, 0.332, 0.1245], ["Mo", 0.8299, 0.9979, 0.0614], ["Te", 0.496, 0.6641, 0.9979], ["Te", 0.4963, 0.6655, 0.1255], ["Mo", 0.6637, 0.1642, 0.061], ["Te", 0.3288, 0.8294, 0.9977], ["Te", 0.3302, 0.8316, 0.1255], ["Mo", 0.8301, 0.4977, 0.0619], ["Te", 0.4965, 0.164, 0.9976], ["Te", 0.4973, 0.1626, 0.1245], ["Mo", 0.9963, 0.8312, 0.0618], ["Te", 0.6635, 0.4977, 0.9981], ["Te", 0.6627, 0.4985, 0.1253], ["Mo", 0.9954, 0.3298, 0.0625], ["Te", 0.6625, 0.9967, 0.9974], ["Te", 0.6631, 0.9978, 0.125], ["O", 0.7498, 0.4605, 0.3454], ["Si", 0.2213, 0.4636, 0.8747], ["O", 0.1554, 0.2169, 0.6381], ["O", 0.6489, 0.6125, 0.4894], ["O", 0.8323, 0.1165, 0.2537], ["Si", 0.371, 0.1632, 0.261], ["O", 0.2, 0.5528, 0.5735], ["La", 0.9994, 0.1829, 0.8331], ["La", 0.8648, 0.1917, 0.71], ["O", 0.4761, 0.5847, 0.5638], ["N", 0.9964, 0.6798, 0.3676], ["O", 0.5151, 0.8043, 0.6668], ["O", 0.3863, 0.0112, 0.3307], ["O", 0.6807, 0.3101, 0.7484], ["O", 0.3083, 0.5364, 0.6746], ["O", 0.274, 0.2842, 0.44], ["O", 0.1442, 0.9635, 0.6639], ["O", 0.1978, 0.9231, 0.393], ["Si", 0.5624, 0.1076, 0.4507], ["La", 0.1681, 0.1127, 0.7236], ["Si", 0.8909, 0.2377, 0.5619], ["O", 0.6568, 0.0538, 0.4637], ["Si", 0.5585, 0.6626, 0.3691], ["La", 0.2309, 0.0752, 0.5957], ["O", 0.7903, 0.8074, 0.8074], ["O", 0.7045, 0.7179, 0.3488], ["O", 0.949, 0.0595, 0.6798], ["La", 0.5432, 0.646, 0.6939], ["La", 0.9636, 0.996, 0.5095], ["O", 0.5841, 0.7692, 0.4084], ["La", 0.2868, 0.9394, 0.4961], ["O", 0.4251, 0.898, 0.7343], ["La", 0.5184, 0.3648, 0.4237], ["O", 0.2544, 0.176, 0.287], ["Si", 0.7889, 0.6664, 0.4684], ["O", 0.2029, 0.6816, 0.6644], ["Si", 0.5452, 0.3706, 0.2528], ["O", 0.2638, 0.358, 0.8874], ["La", 0.3552, 0.7962, 0.5984], ["N", 0.9387, 0.3932, 0.5658], ["Si", 0.0637, 0.5883, 0.3815], ["O", 0.6848, 0.3985, 0.2391], ["La", 0.4854, 0.1092, 0.7644], ["O", 0.2266, 0.3192, 0.5256], ["O", 0.7658, 0.5713, 0.4229], ["O", 0.042, 0.6814, 0.7861], ["O", 0.4931, 0.9909, 0.6472], ["O", 0.1366, 0.3395, 0.3696], ["Si", 0.2988, 0.2613, 0.496], ["N", 0.4021, 0.2907, 0.6019], ["O", 0.2721, 0.4935, 0.82], ["Si", 0.0683, 0.5197, 0.5482], ["La", 0.6912, 0.2495, 0.3383], ["O", 0.7601, 0.8005, 0.7175], ["O", 0.3641, 0.1659, 0.3886], ["O", 0.5741, 0.0607, 0.8223], ["Si", 0.852, 0.8987, 0.7586], ["Si", 0.7002, 0.351, 0.691], ["O", 0.38, 0.309, 0.7071], ["Si", 0.845, 0.1217, 0.3119], ["O", 0.4999, 0.2508, 0.2938], ["O", 0.4209, 0.7432, 0.8276], ["Si", 0.8507, 0.5498, 0.3838], ["O", 0.9431, 0.0831, 0.3327], ["O", 0.8024, 0.472, 0.8125], ["O", 0.3102, 0.5607, 0.4575], ["La", 0.2799, 0.4216, 0.6032], ["O", 0.5192, 0.4781, 0.2693], ["La", 0.5167, 0.7131, 0.4977], ["O", 0.8061, 0.9967, 0.8656], ["N", 0.5629, 0.2742, 0.6632], ["O", 0.2297, 0.1108, 0.5065], ["Si", 0.3499, 0.0285, 0.3856], ["N", 0.7359, 0.1313, 0.5564], ["Si", 0.9671, 0.7108, 0.5487], ["O", 0.9905, 0.0157, 0.5929], ["O", 0.3064, 0.7524, 0.4988], ["O", 0.8589, 0.8111, 0.4531], ["O", 0.8554, 0.0275, 0.7714], ["O", 0.9283, 0.4796, 0.4051], ["N", 0.4385, 0.9905, 0.4188], ["La", 0.9584, 0.5339, 0.6463], ["O", 0.0559, 0.857, 0.535], ["La", 0.3951, 0.3828, 0.7899], ["O", 0.0711, 0.3959, 0.8707], ["O", 0.6284, 0.2353, 0.416], ["O", 0.6573, 0.0234, 0.7191], ["Si", 0.2081, 0.5722, 0.698], ["La", 0.1065, 0.332, 0.4622], ["O", 0.0015, 0.0967, 0.4341], ["La", 0.5836, 0.4838, 0.5657], ["La", 0.1438, 0.1376, 0.3762], ["Si", 0.677, 0.0088, 0.5184], ["O", 0.056, 0.6474, 0.5598], ["O", 0.4271, 0.2664, 0.2182], ["Si", 0.0758, 0.8381, 0.356], ["O", 0.9137, 0.2816, 0.3243], ["La", 0.0233, 0.4916, 0.7992], ["O", 0.9394, 0.2807, 0.783], ["La", 0.8566, 0.6549, 0.7611], ["N", 0.7017, 0.0506, 0.3381], ["O", 0.4697, 0.6758, 0.3287], ["O", 0.2944, 0.5965, 0.9029], ["La", 0.6181, 0.9247, 0.8071], ["Si", 0.0686, 0.3763, 0.3273], ["O", 0.7471, 0.9291, 0.5029], ["O", 0.4902, 0.5132, 0.3793], ["Si", 0.3507, 0.6313, 0.79], ["O", 0.0949, 0.5195, 0.3391], ["La", 0.8203, 0.9323, 0.3951], ["O", 0.6283, 0.4997, 0.7685], ["O", 0.7963, 0.3103, 0.6679], ["O", 0.5409, 0.8963, 0.539], ["O", 0.9663, 0.2041, 0.5207], ["O", 0.9913, 0.7123, 0.6913], ["O", 0.528, 0.2965, 0.8152], ["La", 0.4945, 0.8801, 0.3508], ["La", 0.552, 0.14, 0.589], ["O", 0.0598, 0.4561, 0.6987], ["O", 0.1789, 0.226, 0.7915], ["O", 0.1496, 0.8589, 0.3046], ["O", 0.1471, 0.3853, 0.2804], ["N", 0.24, 0.6279, 0.7545], ["O", 0.4521, 0.3439, 0.5003], ["Si", 0.007, 0.1257, 0.6294], ["O", 0.4536, 0.5986, 0.7661], ["O", 0.2755, 0.0254, 0.757], ["O", 0.5442, 0.4918, 0.6496], ["Si", 0.5264, 0.9294, 0.6916], ["O", 0.3254, 0.0205, 0.2466], ["La", 0.3477, 0.4682, 0.3082], ["Si", 0.2947, 0.9121, 0.2882], ["N", 0.3393, 0.9667, 0.5724], ["O", 0.8769, 0.6811, 0.5944], ["La", 0.1923, 0.8168, 0.7308], ["O", 0.1858, 0.6628, 0.4152], ["O", 0.3483, 0.8203, 0.2844], ["O", 0.8731, 0.6342, 0.5043], ["O", 0.9394, 0.2049, 0.6143], ["O", 0.504, 0.1326, 0.4979], ["O", 0.985, 0.9062, 0.7489], ["Si", 0.466, 0.3341, 0.6579], ["O", 0.0953, 0.5242, 0.4896], ["Si", 0.6612, 0.3963, 0.7911], ["O", 0.7809, 0.5035, 0.691], ["O", 0.9958, 0.9071, 0.3598], ["Si", 0.2319, 0.6308, 0.4663], ["La", 0.9328, 0.8398, 0.656], ["H", 0.1863, 0.1561, 0.2648], ["H", 0.9081, 0.1656, 0.2356], ["H", 0.7264, 0.4513, 0.2119], ["H", 0.7175, 0.6687, 0.3252], ["H", 0.3514, 0.6656, 0.8811], ["H", 0.8097, 0.8576, 0.8365], ["H", 0.2848, 0.3471, 0.9197], ["H", 0.7865, 0.9886, 0.899]]}, "structure_after_r2scan": {"lattice_angstrom": [[12.271, 0.0, 0.0], [-6.135, 10.627, 0.0], [0.0, 0.0, 28.165]], "sites_fractional": [["Mo", 0.1287, 0.6235, 0.0632], ["Te", 0.7958, 0.2888, 0.9982], ["Te", 0.7941, 0.2881, 0.1267], ["Mo", 0.2956, 0.9557, 0.0626], ["Te", 0.9624, 0.6223, 0.9986], ["Te", 0.9609, 0.6219, 0.1268], ["Mo", 0.1262, 0.1209, 0.0624], ["Te", 0.7945, 0.7883, 0.9987], ["Te", 0.7948, 0.7889, 0.1268], ["Mo", 0.295, 0.4565, 0.063], ["Te", 0.9608, 0.1223, 0.9986], ["Te", 0.961, 0.1212, 0.1267], ["Mo", 0.4608, 0.7883, 0.0629], ["Te", 0.1267, 0.4552, 0.0001], ["Te", 0.1278, 0.4556, 0.1269], ["Mo", 0.4614, 0.2873, 0.0626], ["Te", 0.1278, 0.9545, 0.9988], ["Te", 0.1281, 0.9553, 0.1264], ["Mo", 0.6282, 0.6231, 0.0629], ["Te", 0.2945, 0.2887, 0.9997], ["Te", 0.2934, 0.2877, 0.126], ["Mo", 0.7948, 0.9551, 0.0627], ["Te", 0.4618, 0.6224, 0.9989], ["Te", 0.4613, 0.6223, 0.1271], ["Mo", 0.6286, 0.1223, 0.0621], ["Te", 0.2947, 0.789, 0.9987], ["Te", 0.2955, 0.7899, 0.1271], ["Mo", 0.7961, 0.4553, 0.0624], ["Te", 0.4616, 0.1217, 0.9981], ["Te", 0.4626, 0.1214, 0.1261], ["Mo", 0.9607, 0.788, 0.0627], ["Te", 0.6283, 0.4556, 0.9989], ["Te", 0.6285, 0.4556, 0.1254], ["Mo", 0.9605, 0.2877, 0.0631], ["Te", 0.6275, 0.9544, 0.9986], ["Te", 0.6282, 0.9558, 0.1264], ["O", 0.7576, 0.4894, 0.3378], ["Si", 0.224, 0.4684, 0.877], ["O", 0.155, 0.2254, 0.6402], ["O", 0.6491, 0.6157, 0.4834], ["O", 0.8402, 0.1049, 0.2521], ["Si", 0.3949, 0.1849, 0.2611], ["O", 0.221, 0.5798, 0.5696], ["La", 0.9976, 0.1822, 0.8321], ["La", 0.8366, 0.1656, 0.7116], ["O", 0.4857, 0.6042, 0.563], ["N", 0.0092, 0.6948, 0.3634], ["O", 0.4941, 0.7992, 0.6742], ["O", 0.3934, 0.0309, 0.3287], ["O", 0.6467, 0.2873, 0.7442], ["O", 0.3068, 0.5421, 0.6758], ["O", 0.2848, 0.2958, 0.4407], ["O", 0.1496, 0.9721, 0.6671], ["O", 0.2101, 0.9351, 0.3919], ["Si", 0.5747, 0.1279, 0.4482], ["La", 0.1729, 0.1228, 0.7253], ["Si", 0.9055, 0.2439, 0.5634], ["O", 0.6753, 0.0783, 0.4567], ["Si", 0.5686, 0.6825, 0.3642], ["La", 0.2453, 0.0904, 0.5995], ["O", 0.7917, 0.8018, 0.8087], ["O", 0.7194, 0.739, 0.3502], ["O", 0.9507, 0.0613, 0.6826], ["La", 0.5354, 0.6464, 0.6988], ["La", 0.9799, 0.0042, 0.511], ["O", 0.5832, 0.7808, 0.4054], ["La", 0.3059, 0.9575, 0.4982], ["O", 0.407, 0.9385, 0.7169], ["La", 0.5226, 0.3863, 0.4211], ["O", 0.2852, 0.2088, 0.2867], ["Si", 0.7942, 0.6732, 0.4665], ["O", 0.205, 0.6919, 0.6614], ["Si", 0.5781, 0.3873, 0.251], ["O", 0.3283, 0.4183, 0.8817], ["La", 0.3684, 0.8042, 0.6004], ["N", 0.9642, 0.4016, 0.5696], ["Si", 0.0696, 0.595, 0.3744], ["O", 0.7139, 0.4049, 0.2361], ["La", 0.4734, 0.0908, 0.7809], ["O", 0.2481, 0.3419, 0.5253], ["O", 0.7792, 0.5842, 0.4199], ["O", 0.0377, 0.6787, 0.7849], ["O", 0.5666, 0.0165, 0.644], ["O", 0.1148, 0.3418, 0.3783], ["Si", 0.3123, 0.2742, 0.4969], ["N", 0.3982, 0.3125, 0.6016], ["O", 0.2405, 0.5058, 0.8207], ["Si", 0.082, 0.5337, 0.5481], ["La", 0.7258, 0.2827, 0.342], ["O", 0.7594, 0.7986, 0.7186], ["O", 0.3699, 0.1823, 0.3868], ["O", 0.569, 0.0404, 0.8362], ["Si", 0.8529, 0.8945, 0.7597], ["Si", 0.6955, 0.3445, 0.6893], ["O", 0.3878, 0.3145, 0.7062], ["Si", 0.8523, 0.1312, 0.3097], ["O", 0.5265, 0.2706, 0.2932], ["O", 0.4194, 0.7465, 0.8323], ["Si", 0.86, 0.5702, 0.3773], ["O", 0.9437, 0.0919, 0.3361], ["O", 0.7985, 0.4563, 0.8052], ["O", 0.3143, 0.5705, 0.4567], ["La", 0.2791, 0.4296, 0.6033], ["O", 0.5602, 0.5032, 0.2624], ["La", 0.5163, 0.7204, 0.495], ["O", 0.8246, 0.9873, 0.8716], ["N", 0.5757, 0.2967, 0.6516], ["O", 0.2402, 0.1242, 0.5099], ["Si", 0.3596, 0.0468, 0.3842], ["N", 0.7534, 0.1486, 0.5488], ["Si", 0.9674, 0.715, 0.5489], ["O", 0.9963, 0.0208, 0.5953], ["O", 0.3103, 0.766, 0.4931], ["O", 0.8681, 0.8196, 0.4535], ["O", 0.8519, 0.0204, 0.7741], ["O", 0.9269, 0.4827, 0.3927], ["N", 0.4518, 0.0119, 0.4163], ["La", 0.9591, 0.5367, 0.6469], ["O", 0.0602, 0.8614, 0.536], ["La", 0.3991, 0.3844, 0.7942], ["O", 0.0815, 0.362, 0.8833], ["O", 0.6356, 0.2604, 0.4162], ["O", 0.6344, 0.9965, 0.735], ["Si", 0.2175, 0.5929, 0.6981], ["La", 0.1154, 0.3421, 0.4651], ["O", 0.0161, 0.1071, 0.4364], ["La", 0.5872, 0.497, 0.5652], ["La", 0.1503, 0.1563, 0.375], ["Si", 0.6929, 0.0267, 0.5107], ["O", 0.0545, 0.6506, 0.561], ["O", 0.4571, 0.2847, 0.217], ["Si", 0.0876, 0.8559, 0.3551], ["O", 0.9294, 0.2934, 0.3152], ["La", 0.0306, 0.4948, 0.7897], ["O", 0.932, 0.2745, 0.7802], ["La", 0.8511, 0.6479, 0.7605], ["N", 0.7096, 0.0764, 0.3355], ["O", 0.4959, 0.7078, 0.3203], ["O", 0.2715, 0.5991, 0.9065], ["La", 0.6285, 0.9142, 0.8201], ["Si", 0.082, 0.3832, 0.3286], ["O", 0.7662, 0.9511, 0.4934], ["O", 0.4939, 0.5305, 0.3688], ["Si", 0.3475, 0.6397, 0.7926], ["O", 0.1069, 0.5291, 0.3321], ["La", 0.8272, 0.9479, 0.401], ["O", 0.6218, 0.4938, 0.7684], ["O", 0.7937, 0.3026, 0.6693], ["O", 0.5562, 0.9126, 0.5306], ["O", 0.9907, 0.2102, 0.5271], ["O", 0.9853, 0.7138, 0.6899], ["O", 0.5288, 0.296, 0.8187], ["La", 0.5069, 0.9049, 0.3484], ["La", 0.575, 0.151, 0.5869], ["O", 0.0673, 0.4798, 0.7042], ["O", 0.1837, 0.2359, 0.7947], ["O", 0.1583, 0.8798, 0.3026], ["O", 0.1747, 0.3785, 0.2885], ["N", 0.2596, 0.6593, 0.7524], ["O", 0.4663, 0.3514, 0.499], ["Si", 0.0077, 0.1294, 0.6318], ["O", 0.4466, 0.5952, 0.7737], ["O", 0.2701, 0.0336, 0.7655], ["O", 0.5512, 0.5082, 0.6507], ["Si", 0.5266, 0.9381, 0.6932], ["O", 0.3385, 0.0411, 0.2449], ["La", 0.3866, 0.5094, 0.2897], ["Si", 0.3031, 0.9316, 0.2865], ["N", 0.3538, 0.9773, 0.5765], ["O", 0.8746, 0.6855, 0.5941], ["La", 0.1843, 0.8313, 0.7286], ["O", 0.1854, 0.6613, 0.411], ["O", 0.3558, 0.8387, 0.2824], ["O", 0.8729, 0.6386, 0.5044], ["O", 0.9274, 0.1965, 0.6179], ["O", 0.5182, 0.1421, 0.498], ["O", 0.9874, 0.9072, 0.7493], ["Si", 0.4719, 0.3495, 0.6561], ["O", 0.0984, 0.5355, 0.4887], ["Si", 0.6542, 0.3867, 0.7877], ["O", 0.7851, 0.4954, 0.6964], ["O", 0.0077, 0.9244, 0.361], ["Si", 0.2338, 0.6397, 0.4632], ["La", 0.9341, 0.8463, 0.6558], ["H", 0.2215, 0.2052, 0.2654], ["H", 0.9173, 0.1389, 0.2344], ["H", 0.7813, 0.4881, 0.2284], ["H", 0.7393, 0.6963, 0.3259], ["H", 0.332, 0.671, 0.8869], ["H", 0.8222, 0.8518, 0.8379], ["H", 0.3397, 0.3893, 0.9123], ["H", 0.8189, 0.981, 0.9057]]}, "definitions": "The barrier for holes is the channel's valence edge less the insulator's, and that for electrons is the insulator's conduction edge less the channel's. By our own rule, the glass's valence edge passes over one filled level for every 20 anions, which in oxides usually puts it 0.2 to 0.7 eV under the highest, and with nitrogen can put it further. Its conduction edge passes over up to as many empty levels that are spread over fewer than ten atoms.", "run_times": ["r²SCAN and HSE06 on the channel in our DFT code, 2 runs (3 to 12 atoms): 17 to 235 s each on 16 vCPUs (AMD EPYC, Intel Xeon).", "melt, quench and vibrations of the glass with PET-MAD, 6 runs (101 atoms): 1,865 to 2,825 s each on 4 vCPUs (AMD EPYC).", "r²SCAN relaxation of the glass in our DFT code, 6 runs (101 atoms): 283 to 578 s each on 16 vCPUs (AMD EPYC, Intel Xeon).", "levels of the glass in our DFT code, once with HSE06 and twice with dielectric-dependent PBE0, 6 runs (101 atoms): 199 to 437 s each on 16 vCPUs (AMD EPYC, Intel Xeon).", "melt and quench of the film with PET-MAD, 16 runs (156 atoms): 2,426 to 2,718 s each on 4 vCPUs (AMD EPYC).", "relaxation of the sheet on the film with PET-MAD and D3, 16 runs (192 atoms): 566 to 838 s each on 4 vCPUs (AMD EPYC).", "r²SCAN+rVV10 relaxation of the stack in our DFT code, 16 runs (192 atoms): 123 to 572 s each on 16 vCPUs (AMD EPYC, Intel Xeon)."]}